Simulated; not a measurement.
{"formula": "Sr3Pd20P6", "space_group": "Fm-3m", "property": "orbital make-up of the electronic states", "method": {"name": "r²SCAN, with Löwdin's projections of the states", "program": "our DFT code", "known_error": "In our tests on 61 crystals, our DFT code and VASP agreed within 0.05 eV on a centre and 1 point on a share nine times in ten, but another choice of orbitals often changes a share by 10 to 60% of itself, and typically moves a centre by 0.1 eV, or by 0.3 for an early metal's d and 0.7 for a metal's p."}, "notes": ["Our DFT code projects the states on free atoms' orbitals, made orthogonal by Löwdin's method, and our own script averages over energy, so counts and shares are approximate.", "A shell's centre is the mean energy of the middle 80% of its filled states, over all its element's atoms, and its marks are the means around their 10% and 90% points. Its count includes its share of the bonds, so a formally empty shell has one too.", "Energies are from the Fermi level, and states are counted down to −12 eV, or −17 for P 3p. A shell may have gaps between its marks, so its centre is a mean and needn't be a level. Weight in a distant band can pull a mark far out, and the centre too.", "Densities of states are of both spins, and are converged to about 5%, except beside narrow peaks and in dips. Those at the Fermi level are averaged over about 0.1 eV, so beside a steep edge they take in its tail.", "The rest of the states lies in shells that aren't named, such as most elements' outer s, or in no orbital, as between the atoms. Most metals' empty p shells aren't projected on, so their neighbours' counts and shares take in part of that weight.", "The empty d shell of Sr is projected on for the shares, and not for the counts.", "The d shell of Sr is wide enough to take in part of the neighbours' states, so its weight at the Fermi level can be too high."], "values": {"filled_shells": {"Pd 4d": {"electrons_per_atom": 9.3, "centre_eV": -3.22, "lower_mark_eV": -5.3, "upper_mark_eV": -1.5}, "P 3p": {"electrons_per_atom": 3.6, "centre_eV": -5.34, "lower_mark_eV": -7.1, "upper_mark_eV": -1.1}}, "states_at_the_fermi_level_per_eV_per_atom": 0.35, "mean_states_per_eV_per_atom_in_ranges_from_the_fermi_level": {"−1.5 to 0 eV": 0.51, "−0.3 to 0 eV": 0.22, "0 to 0.3 eV": 0.36, "0 to 1.5 eV": 0.35}, "shares_at_the_fermi_level_percent": {"Pd 4d": 47, "P 3p": 21, "Sr 4d": 8, "the rest": 24}, "states_at_the_fermi_level_per_eV_per_atom_of_its_element": {"Sr 4d": 0.27, "Pd 4d": 0.23, "P 3p": 0.35}}, "structure": {"cell": {"a": 12.303}, "sites": [["Sr", "4a", 0, 0, 0], ["Sr", "8c", 0.25, 0.25, 0.25], ["Pd", "32f", 0.3878, 0.3878, 0.3878], ["Pd", "48h", 0, 0.1737, 0.1737], ["P", "24e", 0.2628, 0, 0]], "relaxed_in": "r²SCAN", "starting_structure": "a calculated one from the Alexandria database"}, "ground_state": {"method": "r²SCAN", "program": "our DFT code", "energy_above_hull_meV_per_atom": 35, "magnetic_order": "none"}, "notes_on_the_results": {"notes": ["Within 1.5 eV of the Fermi level the density of states, per eV and atom and averaged over about 0.1 eV, is highest (1.75) at the lower end of that range. Within 1.5 eV of the Fermi level it is lowest (0.15) at −0.25 eV."]}, "run_times": {"this_property": ["Our DFT code, r²SCAN single point with density of states, 2 runs (29 atoms, 5×5×5 k-mesh, 10×10×10 k-mesh for the density of states): 58 to 74 s each on 16 vCPUs (Intel Xeon).", "Of these, the runs added for the analysis of the shells (methods run: r²SCAN) used 20 vCPU-minutes.", "Of these, the runs added for the analysis of the Fermi level (methods run: r²SCAN) used 15 vCPU-minutes.", "A calculation may also rest on runs that weren't added for it."]}}